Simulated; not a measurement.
{"formula": "RuIr3O8", "space_group": "Immm", "property": "Mössbauer parameters", "of": {"nucleus": "193Ir"}, "method": {"name": "r²SCAN", "program": "dft", "known_error": "These runs use the DFT code's usual PAW data, as the ground state did."}, "notes": ["The hyperfine field rests on the calculated magnetic order, leaves out its orbital and dipolar parts, which can be as large, and isn't given as a value. It has hardly been tested at this nucleus, and may be several times off.", "Spin–orbit coupling is left out, which can move the gradients at and beside Ir. In our tests it moved some heavy elements' by next to nothing, and Bi's in Bi₂Se₃ by over half.", "The gradients are those of the magnetic state, whose order, uneven filling of the orbitals or slight distortion can give a site a gradient or an asymmetry that the structure's symmetry forbids.", "The remaining notes are on the crystal's structure and ground state.", "Without a U, r²SCAN can turn an insulating oxide or halide with moments into a metal.", "The magnetic orders were compared without spin–orbit coupling, which is strong on Ru, and can change which is lowest.", "r²SCAN can give a metal moments that are too large, or that the real one lacks, and can choose the wrong order."], "structure": {"cell": {"a": 6.301, "b": 6.342, "c": 6.346}, "sites": [["Ru", "2a", 0, 0, 0], ["Ir", "2b", 0, 0.5, 0.5], ["Ir", "4f", 0.2509, 0.5, 0], ["O", "4i", 0, 0, 0.3077], ["O", "4j", 0.5, 0, 0.3081], ["O", "8n", 0.2493, 0.1918, 0]], "relaxed_in": "r²SCAN", "starting_structure": "an ordered model of a disordered alloy, made by putting other elements into a structure from the Materials Project or the Crystallography Open Database and relaxing it with the learned potential PET-OMat"}, "values": {"sites": {"Ir1": {"isomer_shift_mm_per_s": -0.87, "quadrupole_splitting_mm_per_s": -2.77, "Vzz_1e21_V_per_m2": -17.5, "asymmetry": 0.42, "Vzz_axis": "along a", "contact_hyperfine_field_T": null}, "Ir2": {"isomer_shift_mm_per_s": -0.85, "quadrupole_splitting_mm_per_s": -2.52, "Vzz_1e21_V_per_m2": -14.9, "asymmetry": 0.77, "Vzz_axis": "along a", "contact_hyperfine_field_T": null}}, "mean_isomer_shift_mm_per_s": -0.86}, "ground_state": {"method": "r²SCAN", "program": "dft", "energy_above_hull_meV_per_atom": 0, "magnetic_order": "ferromagnetic"}, "notes_on_the_results": {"notes": ["The parameters are for atoms at rest. Velocities are for the γ ray of 73 keV. The splitting has the sign of eQVzz, for the ground level's tabulated quadrupole moment Q of +751 mb (Stone, IAEA, INDC(NDS)-0833, 2021). A site's number counts its element's sites in the structure's order.", "At Ir1 the calculation gives a contact hyperfine field of −1.8 T, counted as positive along the crystal's net spin moment.", "At Ir2 the calculation gives a contact hyperfine field of +6.9 T, counted as positive along the crystal's net spin moment.", "By Löwdin's projections in the DFT code, Ir1's d orbitals hold 7.02 electrons, and dxy + dx²−y² − (dxz + dyz)/2 − dz² is −0.04, with z along the axis of Vzz; Ir2's d orbitals hold 7.02 electrons, and dxy + dx²−y² − (dxz + dyz)/2 − dz² is −0.01, with z along the axis of Vzz. These counts move charge from anions to cations, so they compare only between sites with like neighbours, and to about 0.03 electron. A positive imbalance makes Vzz more positive, but uneven p orbitals, which aren't counted, often outweigh it.", "The isomer shift is against Ir metal, from the density at the nucleus by a straight line that is fitted to the measured shifts of 7 sites. So few sites make the known error itself unsure, and five of them are complex ions, which we calculated in salts of our own choice."]}, "run_times": {"this_property": ["r²SCAN single point with electric field gradients (12 atoms, 1,372 k-points, spin-polarised): 76 s on 16 vCPUs (Intel Xeon).", "r²SCAN single point with electric field gradients on a coarser k-mesh as a check (12 atoms, 9×9×9 k-mesh, spin-polarised): 2.6 min on 4 vCPUs (Intel Xeon).", "r²SCAN single point (12 atoms, 768 k-points, spin-polarised): 51 s on 16 vCPUs (AMD EPYC).", "Together these used 44 vCPU-minutes."]}}